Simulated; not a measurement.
{"formula": "Mn5O8", "space_group": "C2/m", "property": "lattice thermal conductivity", "of": {"temperature_K": 300}, "method": {"name": "the phonons' Boltzmann equation with three-phonon, four-phonon and isotope scattering but none by spins, and wave-like tunnelling between branches, on forces from r²SCAN+U", "program": "The DFT code, phono3py 4.13 and FourPhonon 1.3, with our own scripts for the force constants", "known_error": "In our test of r²SCAN near 300 K on 44 crystals that are bonded in three dimensions, it lay typically 13% above single crystals' measured values and 50% above polycrystals', and one in ten was off by a factor of 2. None of those was a metal or a magnet, or held hydrogen."}, "notes": ["The conductivity is a mean over directions, for the perfect lattice as it is at 0 K, whether or not that survives to this temperature.", "The force constants were fitted to the forces in 54 randomly displaced supercells, with Born charges found by perturbation theory with PBEsol+U, on the crystal as relaxed in that, with a U of 3.9 eV on Mn.", "The forces are those of the antiferromagnetic state that was calculated, at 0 K. Heat that the spins carry is left out, and so is their scattering of phonons. That scattering would lower the lattice's part, above all where the spins are disordered. In our test at 300 K, MnF₂, MnO and MnTe, and NiO and Fe₂O₃ with a U, came out at 0.7 to 1.4 times their measured conductivities, but Cr₂O₃ at 3.4 times.", "The strongest bonds set the cubic forces' share, which says little of a loosely held atom.", "The carriers' medians are weighted by the heat that each mode carries, and that of the free path needn't be the product of the other two. These medians follow whichever modes still carry the heat, so more scattering can raise them.", "Branches are counted from the lowest at each wavevector.", "The phonons' mesh has 630 wavevectors, and a listed mode's share of the heat is that of all its equivalent wavevectors together. The modes nearest Γ also stand for the longer waves that the mesh misses, so their shares, and those of the lowest frequencies, depend on the mesh.", "Tunnelling between branches is in the conductivity, and is left out of the shares of the heat and of the medians.", "The grains' walls are taken to scatter every phonon. The values by axis within one grain have the bulk crystal's tunnelling.", "An element's sites are numbered in the order in which the structure lists them.", "The heat capacity and the diffusivity too are the vibrations' alone.", "Wavevectors q are in the reciprocal axes of the conventional cell.", "The remaining notes are on the crystal's structure and ground state.", "In our tests on oxides, the gap in r²SCAN with a U missed measured ones by 0.5 eV on average, and was about as often too wide as too narrow.", "r²SCAN+U can choose the wrong magnetic order, or give one to a crystal that really has none."], "structure": {"cell": {"a": 10.358, "b": 5.731, "c": 4.876, "beta": 109.28}, "sites": [["Mn", "2a", 0, 0, 0], ["Mn", "4h", 0, 0.2595, 0.5], ["Mn", "4i", 0.2809, 0, 0.8439], ["O", "4i", 0.1026, 0, 0.4073], ["O", "4i", 0.3944, 0, 0.5643], ["O", "8j", 0.1097, 0.2252, 0.8942]], "relaxed_in": "r²SCAN+U (U = 1.7 eV on Mn)", "starting_structure": "a measured one from the Crystallography Open Database"}, "values": {"conductivity_W_per_m_K": 14, "conductivity_by_axis_W_per_m_K": {"a": 11, "b": 15, "c": 16}, "principal_conductivities_W_per_m_K": [9.6, 15, 16], "isotopically_pure_conductivity_W_per_m_K": 14, "conductivity_in_100_nm_grains_W_per_m_K": 8.2, "conductivity_by_axis_within_one_100_nm_grain_W_per_m_K": {"a": 6.2, "b": 9.2, "c": 10}, "frequency_below_which_heat_is_carried_in_100_nm_grains_cm-1": {"50%": 107, "90%": 293}, "percent_of_heat_by_the_lowest_three_branches_in_100_nm_grains": 73, "lattice_thermal_diffusivity_mm2_per_s": 4.8, "isochoric_heat_capacity_MJ_per_m3_K": 2.88, "heat_carriers": {"median_free_path_nm": 51, "median_speed_km_per_s": 4.1, "median_lifetime_ps": 13, "percent_of_heat_capacity_that_carries_half_the_heat": 0.92}, "frequency_below_which_heat_is_carried_cm-1": {"50%": 86, "90%": 230}, "percent_of_heat_by_frequency_cm-1": {"0 to 50": 17, "50 to 100": 44, "100 to 150": 22, "150 to 200": 5, "200 to 250": 4, "250 to 300": 3, "300 to 350": 1, "over 350": 5}, "percent_of_heat_by_branch": {"1": 19, "2": 37, "3": 28, "4": 1, "5": 1, "6": 1, "7 to 39": 14}, "modes_that_carry_the_most_heat": [{"branch": 3, "at": "q = (0, 1/7, 0)", "equivalent_wavevectors": 2, "frequency_cm-1": 65, "speed_km_per_s": 7.5, "lifetime_ps": 47, "percent_of_heat": 3.9}, {"branch": 3, "at": "q = (1/5, 0, 0)", "equivalent_wavevectors": 2, "frequency_cm-1": 49, "speed_km_per_s": 7.1, "lifetime_ps": 54, "percent_of_heat": 3.0}, {"branch": 2, "at": "q = (1/5, 0, −1/9)", "equivalent_wavevectors": 2, "frequency_cm-1": 33, "speed_km_per_s": 4.1, "lifetime_ps": 130, "percent_of_heat": 2.8}, {"branch": 3, "at": "q = (0, 0, 1/9)", "equivalent_wavevectors": 2, "frequency_cm-1": 59, "speed_km_per_s": 7.5, "lifetime_ps": 36, "percent_of_heat": 2.6}, {"branch": 2, "at": "q = (1/5, 1/7, 0)", "equivalent_wavevectors": 4, "frequency_cm-1": 46, "speed_km_per_s": 4.8, "lifetime_ps": 47, "percent_of_heat": 2.5}, {"branch": 3, "at": "q = (1/5, 1/7, −1/9)", "equivalent_wavevectors": 4, "frequency_cm-1": 88, "speed_km_per_s": 7.2, "lifetime_ps": 21, "percent_of_heat": 2.4}, {"branch": 2, "at": "q = (0, 1/7, 1/9)", "equivalent_wavevectors": 4, "frequency_cm-1": 50, "speed_km_per_s": 4.2, "lifetime_ps": 54, "percent_of_heat": 2.3}, {"branch": 3, "at": "q = (0, 1/7, 1/9)", "equivalent_wavevectors": 4, "frequency_cm-1": 87, "speed_km_per_s": 7.1, "lifetime_ps": 17, "percent_of_heat": 2.0}], "heat_capacity_weighted_anharmonic_linewidth_percent_of_frequency": 1.0, "cubic_forces_at_classical_thermal_displacements_percent_of_harmonic": 14, "four_phonon_percent_of_heat_carrying_phonons_scattering": 5, "tunnelling_percent_of_conductivity": 2}, "ground_state": {"method": "r²SCAN+U", "program": "dft", "energy_above_hull_meV_per_atom": 0, "magnetic_order": "antiferromagnetic", "kind_of_order_is_decided_in_this_method": false}, "notes_on_the_results": {"notes": ["The direction of the lowest principal value lies 7° from the normal to b and c.", "The conductivity would be 5% higher without four-phonon scattering, and 1% lower in the relaxation-time approximation.", "Our own correction for the longest sound waves, which phono3py's mesh samples poorly, gives 14% of the conductivity.", "Tunnelling isn't calculated again for the mean values without four-phonon scattering, with one isotope of each element and in grains, but is held at 0.33 W/(m K).", "By the fitted force constants, the lowest optical mode at Γ is 174 cm⁻¹, with 98% of its kinetic energy on Mn (97% on Mn3); and the lowest mode of the waves that double the cell, at the zone-boundary point q = (1, 0, 0), is 61 cm⁻¹, moving the atoms mostly along c, with 63% of its kinetic energy on Mn (35% on Mn2 and 15% on Mn1) and 37% on O (17% on O3 and 10% on O1).", "A separate calculation of its harmonic spectrum, by frozen waves, found no imaginary mode at its own wavevectors."]}, "run_times": {"this_property": ["Drawing of randomly displaced supercells: 3 s on 4 vCPUs (AMD EPYC).", "r²SCAN+U single point, 58 runs (spin-polarised): from 47 s (78 atoms, 12 k-points) to 3.1 min (130 atoms, 2×2×2 k-mesh) on 16 vCPUs (AMD EPYC), summing to 80 min.", "PBEsol+U single point (26 atoms, 36 k-points, spin-polarised): 16 s on 4 vCPUs (AMD EPYC).", "PBEsol+U single point (26 atoms, 144 k-points, spin-polarised): 15 s on 16 vCPUs (AMD EPYC).", "PBEsol+U relaxation (26 atoms, 36 k-points, spin-polarised, 6 steps): 13 s on 16 vCPUs (AMD EPYC).", "PBEsol+U single point with band energies, 3 runs (26 atoms, 144 k-points, spin-polarised): from 21 s (bands at 10 k-points) to 27 s (bands at 103 k-points) on 16 vCPUs (AMD EPYC), summing to 73 s.", "PBEsol+U DFPT permittivity and Born charges with their ground state (26 atoms, 96 k-points, 384-point k-mesh for the field's response in a reduced basis, spin-polarised): 7.8 min on 32 vCPUs (AMD EPYC).", "phono3py and FourPhonon, phonon Boltzmann transport with three-phonon scattering and randomly sampled four-phonon processes, after a fit of force constants to given forces (13 atoms, 630 three-phonon q-points): 5.8 min on 16 vCPUs (Intel Xeon).", "Together these used 28 vCPU-hours."]}}